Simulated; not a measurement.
{"formula": "SrCr2O4", "space_group": "Pnma", "property": "refractive index and optical absorption", "method": {"name": "r²SCAN+U by independent particles, moved to HSE06's gap, without excitons, local fields, phonons or spin–orbit coupling", "program": "dft", "known_error": "We have no test on magnets, and in our tests on 54 other crystals with direct gaps over 1.2 eV, it missed the refractive index measured below the gap by 3% on average."}, "notes": ["In a magnet one shift for all transitions is crude, and those within an ion's own shell, which colour many such crystals, are missing.", "The onsets share the error of HSE06's gap. In our tests on 44 magnetic insulators of 3d metals, HSE06 missed the measured gap, mostly an edge of absorption, by 0.7 eV on average, and was usually too wide.", "The remaining notes are on the crystal's structure and ground state.", "In our tests on oxides, the gap in r²SCAN with a U missed measured ones by 0.5 eV on average, and was about as often too wide as too narrow.", "r²SCAN+U can choose the wrong magnetic order, or give one to a crystal that really has none."], "caution": "The crystal's structure or ground state is in some doubt; see the notes after the results.", "values": {"refractive_index_at_long_wavelengths": 2.11, "electronic_permittivity": 4.43, "refractive_index_at_589_nm": 2.16, "refractive_index_at_589_nm_by_polarisation": {"along a": 2.13, "along b": 2.18, "along c": 2.15}, "birefringence_at_long_wavelengths": 0.049, "birefringence_at_589_nm": 0.051, "abbe_number": 31, "onset_of_direct_absorption_at_1_per_μm_eV": 4.39, "onset_above_band_gap_eV": 0.51, "onset_of_direct_absorption_at_10_per_μm_eV": 4.8, "direct_absorption_at_589_nm_per_μm": 0, "efficiency_of_an_ideal_solar_cell_0.5_μm_thick_by_direct_absorption_percent": 0.0}, "structure": {"cell": {"a": 9.347, "b": 3.039, "c": 10.815}, "sites": [["Sr", "4c", 0.242, 0.25, 0.1592], ["Cr", "4c", 0.0616, 0.25, 0.3901], ["Cr", "4c", 0.0805, 0.25, 0.8991], ["O", "4c", 0.0736, 0.25, 0.5728], ["O", "4c", 0.2977, 0.25, 0.85], ["O", "4c", 0.3885, 0.25, 0.519], ["O", "4c", 0.4751, 0.25, 0.2856]], "relaxed_in": "r²SCAN+U (U = 1 eV on Cr)", "starting_structure": "a guess, made by putting other elements into another crystal's structure, and relaxing or resizing it with learned potentials"}, "ground_state": {"method": "r²SCAN+U", "program": "dft", "energy_above_hull_meV_per_atom": 41, "magnetic_order": "antiferromagnetic"}, "notes_on_the_results": {"notes": ["Every transition is moved up by 1.42 eV, which makes the least direct gap 3.91 eV, as in HSE06. The band gap in HSE06 is 3.88 eV, and without phonons nothing is absorbed between the two.", "The transition across r²SCAN+U's least direct gap, at Γ, is weak: its Kane energy 2|p|²/m is 0.02 eV, as a mean over polarisations (0.04 along a, 0.00 along b and 0.03 along c). The first transition at that point whose mean Kane energy is 1 eV or more lies 2.16 eV higher.", "Direct absorption that is under 1 per μm, but can still matter in a thick piece, begins at the least direct gap of 3.91 eV.", "Some polarisation reaches 1 per μm at 4.13 eV, and at 4.51 eV all of them do, a spread of 0.38 eV. By axis, it is first reached at 4.21 eV along a, 4.51 eV along b and 4.13 eV along c.", "Up to 11 eV, the mean ε₂, smoothed by 0.1 eV, has peaks of 2.6 at 5.6 eV and 7.5 at 7.7 eV.", "The remaining notes are on the crystal's structure and ground state.", "The crystal lies 41 meV per atom above another structure of this formula, a measured one (COD 2002205) in space group Pmmn.", "In rougher runs, whose k-points may differ, another magnetic order lies only 2.6 meV per Cr above the one that is given, and has a gap in r²SCAN+U that is about 0.6 eV wider."]}, "run_times": {"this_property": ["HSE06 single point with band energies (28 atoms, 24 k-points, bands at 5 k-points, spin-polarised): 2.6 min on 16 vCPUs (Intel Xeon).", "r²SCAN+U single point with independent-particle optics (28 atoms, 144 k-points, 256 bands, k·p interpolation between the k-points, spin-polarised): 4.1 min on 16 vCPUs (Intel Xeon).", "r²SCAN+U single point with independent-particle optics (28 atoms, 144 k-points, 1 k-point for the optics, 98 empty bands, spin-polarised): 2.1 min on 16 vCPUs (Intel Xeon).", "Together these used 2.4 vCPU-hours."]}}